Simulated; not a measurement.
{"formula": "Mn3Ga2O8", "space_group": "C2/m", "property": "magnetocrystalline anisotropy and orbital moments", "method": {"name": "r²SCAN with spin–orbit coupling, in the projected form, by second variation, without the spins' canting", "program": "dft", "known_error": "Our tests hardly cover such a crystal, and so don't give its error. r²SCAN has no unique form for spins that can tilt. On 60 random magnets with small cells, in the DFT code but with older PAW data and coarser k-meshes, the spin–orbit part in its multicollinear form, which we trust less, differed from the projected form's by a median of 21%, and had the other sign for 6."}, "notes": ["These values belong to the calculated collinear order, which may well not be the real one, and another order would have others.", "None of the insulators with first-row d³ or high-spin d⁵ ions that we set against measurement had a measured anisotropy over 0.3 meV per magnetic atom. Where the calculated one was larger, PBE and r²SCAN have differed by as much as a factor of two or three.", "The anisotropy is for 0 K, and includes the dipolar energy. We haven't tested the orbital moments against measurements.", "The remaining notes are on the crystal's structure and ground state.", "In our tests on oxides, the gap in r²SCAN with a U missed measured ones by 0.5 eV on average, and was about as often too wide as too narrow.", "r²SCAN+U can choose the wrong magnetic order, or give one to a crystal that really has none."], "caution": "Some of these results are doubtful; see the notes after them.", "structure": {"cell": {"a": 9.516, "b": 5.592, "c": 5.311, "beta": 92.54}, "sites": [["Mn", "2a", 0, 0, 0], ["Mn", "4h", 0, 0.2524, 0.5], ["Ga", "4i", 0.2942, 0, 0.9292], ["O", "4i", 0.0907, 0, 0.325], ["O", "4i", 0.3928, 0, 0.6389], ["O", "8j", 0.1319, 0.2274, 0.882]], "relaxed_in": "r²SCAN+U (U = 1.7 eV on Mn)", "starting_structure": "a calculated one from the Alexandria database"}, "values": {"anisotropy_constant_MJ_per_m3": 1.53, "anisotropy_energy_meV_per_magnetic_atom": 0.45, "easy_axis": "[0.45 0.03 1]", "hard_axis": "[−0.16 1 0.19]", "direction_is_clear_of_the_known_error": null, "orbital_moments_μB": {"spins along [0.45 0.03 1]": {"Mn1": -0.013, "Mn2": -0.02, "O1": 0.003}, "spins along [−0.69 −0.52 1]": {"Mn1": -0.012, "Mn2": -0.002, "O1": 0.002}}}, "ground_state": {"method": "r²SCAN+U", "program": "dft", "energy_above_hull_meV_per_atom": 12, "magnetic_order": "antiferromagnetic"}, "notes_on_the_results": {"notes": ["In the calculated order, spins are opposed in all of the Mn2–Mn2 pairs at 2.77 Å and in none at 2.82 Å. An element's sites are numbered as they come in the structure. The real crystal's pattern can be another.", "These values may be far off, even in sign, since it is an insulator whose Mn has 4 of one spin's d orbitals, and none of the other's, over 80% full.", "Spin–orbit coupling is added to the collinear state by second variation. In r²SCAN the spin moments within atomic spheres are Mn1 ±2.58, Mn2 ±3.22, O3 ±0.05 μB. This calculation leaves out the U, so its moments and gap differ from the ground state's. Without spin–orbit coupling, and on a rough k-mesh, the gap is about 1.4 eV.", "The easiest direction comes out as [0.45 0.03 1]. Spins along [−0.69 −0.52 1] cost 0.45 meV per magnetic atom more, and along [−0.16 1 0.19], the hardest, 0.51. The barrier between the first two is K = 1.53 MJ/m³. The order has less symmetry than the crystal, and this is for the domain whose spins are reversed by the shortest step along [1 −1 0] and kept by that along [110].", "In meV per magnetic atom, the energy along [−0.69 −0.52 1] less that along [0.45 0.03 1] is made of +0.44 from spin–orbit coupling in second variation and +0.01 from the dipolar fields between the atoms (without a sample's shape). Half the change in each element's spin–orbit energy is Mn +0.46, Ga +0.00, O −0.01. That splits what two elements cause together equally between them, and would add up to the first part if second order were exact.", "Orbital moments are means over a site's atoms, projected on orthogonalised (Löwdin) atomic orbitals, in second variation, and positive where parallel to the atom's spin.", "The dipolar part is summed over the spin density of the run without spin–orbit coupling. It leaves out each atom's field on itself, taking an atom to be all the points that lie nearest to it. With touching spheres as the atoms, it would be +0.02 meV per magnetic atom, in place of +0.01.", "In its projected form, r²SCAN sees the spin density only along the direction that is being tested, so a tilt of the spins away from that direction has no exchange field. Symmetry lets the spins cant when they lie along some of these directions. The projected form leaves out the energy of that canting, which can exceed the whole anisotropy, and reverse its sign. Second variation in the multicollinear form, which includes canting but can also give an ion a false anisotropy, above all one of spin ½, would make the whole energy along [−0.69 −0.52 1] less that along [0.45 0.03 1] +0.45 meV per magnetic atom, in place of +0.45.", "The finest k-mesh has 256 points, with a smearing of 0.05 eV. The directions are compared by their free energies at that smearing. The PAW data and the cutoff, of 594 eV, are the defaults of the DFT code."]}, "run_times": {"this_property": ["r²SCAN single point (26 atoms, 32 k-points, spin-polarised): 27 s on 4 vCPUs (Intel Xeon).", "NumPy and SciPy, dipolar sum over the spin density: 20 s on 4 vCPUs (Intel Xeon).", "r²SCAN single point with force-theorem magnetic anisotropy, continued from the converged state, 3 runs (26 atoms, 32 k-points, spin-polarised): from 2.2 min to 9.6 min (256-point k-mesh for the non-self-consistent bands) on 4 vCPUs (Intel Xeon), summing to 21 min.", "Together these used 86 vCPU-minutes."]}}